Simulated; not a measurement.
{"formula": "Ga2O3", "space_group": "C2/m", "property": "the elastic constants, and the bulk, shear and Young's moduli", "method": {"name": "small strains, starting from the crystal as relaxed in r²SCAN", "program": "VASP 6.6.1", "run_in": "r²SCAN", "as_run": ["VASP strained the relaxed crystal, in r²SCAN."], "in_general": "The cell is strained slightly along each independent direction, its atoms are relaxed, and the elastic constants are read from the stresses, in the ground state's own method and magnetic order. The moduli are Hill's means for a dense polycrystal at 0 K. They say how a perfect crystal gives at first, and nothing of when it yields or breaks. Our DFT code, VASP or ABINIT gives the forces and stresses, and our own scripts fit the constants to them. Outside our DFT code they also relax the atoms, and they correct VASP's stress for its cutoff."}, "notes": ["VASP strained the relaxed crystal, in r²SCAN."], "values": {"bulk_modulus_in_GPa": 183, "shear_modulus_in_GPa": 79, "Young's_modulus_in_GPa": 208}, "structure": {"cell": {"a": 12.276, "b": 3.045, "c": 5.817, "beta": 103.77}, "sites": [["Ga", "4i", 0.0905, 0, 0.2948], ["Ga", "4i", 0.3413, 0, 0.1856], ["O", "4i", 0.1645, 0, 0.6091], ["O", "4i", 0.1733, 0, 0.0632], ["O", "4i", 0.4963, 0, 0.7562]], "relaxed_in": "r²SCAN", "starting_structure": "a measured one from the Crystallography Open Database"}, "notes_on_the_results": {"notes": ["Elastic constants in GPa (atoms relaxed under strains of about 1%, x along a and y in the plane of a and b): C₁₁ = 247, C₁₂ = 129, C₁₃ = 135, C₂₂ = 356, C₂₃ = 83.3, C₃₃ = 356, C₄₄ = 54.9, C₅₅ = 72.5, C₆₆ = 97.6, C₁₅ = −17.2, C₂₅ = 12.9, C₃₅ = 8.4, C₄₆ = 19.5.", "A polycrystal, by Hill's mean: bulk modulus 183 GPa, shear modulus 79.4 GPa, Young's modulus 208 GPa, Poisson's ratio 0.31."]}, "run_times": {"this_calculation": ["The learned potential PET-OMat, finite-difference Hessian to precondition DFT's relaxation, 9 runs (10 atoms): 10 s each on 4 vCPUs (AMD EPYC), summing to 90 s.", "VASP, r²SCAN relaxation in a fixed cell for the elastic constants, 9 runs (10 atoms, 200 k-points): from 4.4 min (2 steps) to 8.4 min (4 steps) on 16 vCPUs, summing to 58 min.", "Together these used 15 vCPU-hours."]}}